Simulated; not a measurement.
{"formula": "ZnSe", "space_group": "F-43m", "property": "a dopant's or impurity's charge states, levels and formation energy", "of": {"defect": "interstitial W"}, "series": ["Guests between the atoms in ZnSe (F-43m)", "W between the atoms in different crystals"], "results": {"r²SCAN": {"method": {"name": "r²SCAN supercell at one k-point, searched from several starting structures in PBEsol, with more supplied afterwards, corrected for its size, and set against HSE06's band edges, with the energies of the states that are stable or nearly so from a larger supercell of 128 atoms", "program": "VASP 6.6.1 for the supercells and the alignment of the band edges, and our DFT code for the host's permittivities, gap in HSE06 and competing phases, with our own scripts for the search, the relaxations and the size correction", "known_error": "As it's run here, against 10 measured levels of interstitials (all in Si or Ge), this method was 0.08 eV off on average, or 7% of the gap (18% at worst), where guessing mid-gap is 27% off. Any that it didn't find in the gap (2) count as at its edge. That passed our mark. As it's run here, against 33 measured levels of 4d and 5d metals on a site (21 in Si or Ge), this method was 0.18 eV off on average, or 14% of the gap (35% at worst), and mostly too high, where guessing mid-gap is 26% off. Any that it didn't find in the gap (5) count as at its edge. That passed our mark. The tests of the method as it's run here weren't blind: the calculation, and our rules for which values count, were refined after results on those cases had been seen, though nothing was fitted to them. Formation energies were checked only for 8 interstitial 3d metals in Si, and were 0.43 eV (16%) from measured ones on average, and mostly too low.", "formation_energies": "They are VASP's, all lowered by 0.10 eV, which is our DFT code's difference from it on single points at a charge of +2, each with its own elements. That is because VASP's PAW files here are lighter."}, "values": {"host_band_gap_in_HSE06_eV": 2.42, "stable_charges": [3, 2, 1, 0], "further_charges_may_be_stable": true, "transition_levels": [{"charges": "+3/+2", "above_valence_band_eV": 0.76, "below_conduction_band_eV": 1.66}, {"charges": "+2/+1", "above_valence_band_eV": 1.44, "below_conduction_band_eV": 0.98}, {"charges": "+1/0", "above_valence_band_eV": 2.17, "below_conduction_band_eV": 0.26}], "formation_energy_with_fermi_level_at_valence_band_top_eV": {"+4": 2.22, "+3": 2.1, "+2": 2.86, "+1": 4.3, "0": 6.47}, "formation_energy_with_fermi_level_in_mid_gap_eV": 5.28, "growth_for_these_energies": {"favours_the_defect": "most", "chemical_potentials_from_elements_at_0_K_eV": {"W": 0.0}, "in_equilibrium_with": ["elemental W"]}, "unpaired_electrons": {"+3": 3, "+2": 2, "+1": 1, "0": 0}, "capture_of_a_carrier": {"charge_before": 1, "captures": "hole", "zero_phonon_line_eV": 1.44, "relaxation_energy_eV": 0.3, "mean_phonon_energy_meV": 22, "huang_rhys_factor": 13.9, "classical_barrier_to_nonradiative_capture_eV": 1.09, "emission_peak_if_radiative_eV": 1.14, "emission_width_at_300_K_eV": 0.3}}, "bader_charges": {"method": "Bader's partition of r²SCAN's density in our DFT code, on VASP's structures and spins, in units of e. They are usually much smaller than formal charges.", "by_the_cell's_charge": {"+3": {"guest": 1.15, "nearest_neighbours": [{"element": "Zn", "count": 4, "mean_charge": 0.81, "in_the_perfect_crystal": 0.84}, {"element": "Se", "count": 6, "mean_charge": -0.8, "in_the_perfect_crystal": -0.84}]}, "+2": {"guest": 0.91, "nearest_neighbours": [{"element": "Zn", "count": 4, "mean_charge": 0.79, "in_the_perfect_crystal": 0.84}, {"element": "Se", "count": 6, "mean_charge": -0.82, "in_the_perfect_crystal": -0.84}]}, "+1": {"guest": 0.69, "nearest_neighbours": [{"element": "Zn", "count": 4, "mean_charge": 0.77, "in_the_perfect_crystal": 0.84}, {"element": "Se", "count": 6, "mean_charge": -0.84, "in_the_perfect_crystal": -0.84}]}, "0": {"guest": 0.46, "nearest_neighbours": [{"element": "Zn", "count": 4, "mean_charge": 0.73, "in_the_perfect_crystal": 0.84}, {"element": "Se", "count": 6, "mean_charge": -0.85, "in_the_perfect_crystal": -0.84}]}}}, "second_code": {"method": "Our DFT code repeated the stable states in r²SCAN as single points on VASP's structures and spins, with its own PAW files and its own energies of the elements. It then searched each for a lower electronic state, with the spin free and the atoms held. The structures, the band edges, any change in a larger supercell and any hydrogen-like estimate are taken from the first calculation, so those aren't checked.", "levels_above_valence_band": {"(+3/+2)": {"VASP_eV": 0.76, "dft_eV": 0.8, "difference_as_percent_of_the_gap": 1.9}, "(+2/+1)": {"VASP_eV": 1.44, "dft_eV": 1.48, "difference_as_percent_of_the_gap": 1.5}, "(+1/0)": {"VASP_eV": 2.17, "dft_eV": 2.19, "difference_as_percent_of_the_gap": 1.1}}, "formation_energy_from_the_elements_in_mid_gap": {"VASP_eV": 5.38, "dft_eV": 5.28, "difference_as_percent": -1.8}, "search_by_charge": {"+3": "It found no state more than 0.05 eV lower.", "+2": "It found no state more than 0.05 eV lower.", "+1": "It found no state more than 0.05 eV lower.", "0": "It found no state more than 0.05 eV lower."}}, "g0w0": {"method": "Our DFT code ran G₀W₀ from r²SCAN, without spin–orbit coupling, on the host's own cell, with a k-mesh of 4×4×4, and on the defect's closed shells, with the supercell's 54 sites and one k-point. A closed shell's quasiparticle gives the level with the atoms held, and our own code corrects that for the cell's size, taking its charge as a point. VASP's energy of the relaxation that follows is added where an electron leaves, and subtracted where one arrives. A level that takes several electrons at once is the mean of its steps. These levels weren't converged in the cell's size or checked against measurements, and a d or f level can depend strongly on the functional from which G₀W₀ starts.", "host's_gap_eV": 2.77, "levels": {"(+1/0)": {"r²SCAN's_level_as_percent_of_HSE06's_gap": 89, "G₀W₀'s_level_above_its_valence_band_eV": 2.45, "as_percent_of_its_gap": 89, "steps": [{"from_charge": 0, "to_charge": 1, "G₀W₀'s_level_with_the_atoms_held_eV": 2.16, "r²SCAN's_relaxation_energy_eV": 0.29}]}}}}, "HSE06": {"method": {"name": "HSE06 supercell at one k-point, with the atoms relaxed from where r²SCAN left them after a search in PBEsol, and from the structures that were supplied afterwards, and corrected for its size, with r²SCAN's changes of energy in a larger supercell of 128 atoms", "program": "Our DFT code, after the semilocal runs in VASP 6.6.1, with our own scripts for the search, the relaxations and the size correction", "known_error": "As it's run here, against 9 measured levels of interstitials (all in Si or Ge), this method was 0.13 eV off on average, or 12% of the gap (28% at worst), where guessing mid-gap is 26% off. Any that it didn't find in the gap (2) count as at its edge. That missed our pass mark, since it lacked over a fifth of the levels. It gave no value for 1 more. As it's run here, against 33 measured levels of 4d and 5d metals on a site (21 in Si or Ge), this method was 0.12 eV off on average, or 10% of the gap (32% at worst), and mostly too high, where guessing mid-gap is 26% off. Any that it didn't find in the gap (6) count as at its edge. That passed our mark. The tests of the method as it's run here weren't blind: the calculation, and our rules for which values count, were refined after results on those cases had been seen, though nothing was fitted to them."}, "values": {"host_band_gap_eV": 2.42, "stable_charges": [3, 2, 1, 0], "further_charges_may_be_stable": true, "transition_levels": [{"charges": "+3/+2", "above_valence_band_eV": 0.81, "below_conduction_band_eV": 1.61}, {"charges": "+2/+1", "above_valence_band_eV": 1.55, "below_conduction_band_eV": 0.87}, {"charges": "+1/0", "above_valence_band_eV": 2.28, "below_conduction_band_eV": 0.14}], "capture_of_a_carrier": {"charge_before": 1, "captures": "hole", "zero_phonon_line_eV": 1.55, "relaxation_energy_eV": 0.3, "mean_phonon_energy_meV": 23, "huang_rhys_factor": 13.3, "classical_barrier_to_nonradiative_capture_eV": 1.3, "emission_peak_if_radiative_eV": 1.25, "emission_width_at_300_K_eV": 0.3}}}, "DD-RSH-CAM": {"method": {"name": "DD-RSH-CAM supercell at one k-point, with the atoms relaxed from where r²SCAN left them after a search in PBEsol, and from the structures that were supplied afterwards, and corrected for its size, with r²SCAN's changes of energy in a larger supercell of 128 atoms", "program": "Our DFT code, after the semilocal runs in VASP 6.6.1, with our own scripts for the search, the relaxations and the size correction", "known_error": "As it's run here, against 9 measured levels of interstitials (all in Si or Ge), this method was 0.23 eV off on average, or 20% of the gap (54% at worst), and mostly too high, where guessing mid-gap is 26% off. Any that it didn't find in the gap (2) count as at its edge. That missed our pass mark, since it lacked over a fifth of the levels. It gave no value for 1 more. As it's run here, against 31 measured levels of 4d and 5d metals on a site (21 in Si or Ge), this method was 0.17 eV off on average, or 13% of the gap (32% at worst), and mostly too high, where guessing mid-gap is 25% off. Any that it didn't find in the gap (6) count as at its edge. That passed our mark. It gave no value for 2 more. The tests of the method as it's run here weren't blind: the calculation, and our rules for which values count, were refined after results on those cases had been seen, though nothing was fitted to them."}, "values": {"host_band_gap_eV": 3.08, "stable_charges": [3, 2, 1, 0], "further_charges_may_be_stable": true, "transition_levels": [{"charges": "+3/+2", "above_valence_band_eV": 1.14, "below_conduction_band_eV": 1.94}, {"charges": "+2/+1", "above_valence_band_eV": 1.91, "below_conduction_band_eV": 1.17}, {"charges": "+1/0", "above_valence_band_eV": 2.66, "below_conduction_band_eV": 0.42}], "capture_of_a_carrier": {"charge_before": 1, "captures": "hole", "zero_phonon_line_eV": 1.91, "relaxation_energy_eV": 0.3, "mean_phonon_energy_meV": 23, "huang_rhys_factor": 12.9, "classical_barrier_to_nonradiative_capture_eV": 2.15, "emission_peak_if_radiative_eV": 1.61, "emission_width_at_300_K_eV": 0.3}}}}, "agreement": "The functionals r²SCAN, HSE06 and DD-RSH-CAM agree that this defect can turn positive (a donor level), and that it is stable at a charge of +3, +2, +1 and 0. A level counts here however deep it is, and needn't dope the crystal. Further charges may be stable in each. Of the levels that can be compared, (+1/0) differs most: r²SCAN, HSE06 and DD-RSH-CAM put it 90%, 94% and 86% of the way up their gaps, and differ by 8% of the gap. These results aren't independent: they share the structures that were supplied, the hybrids otherwise start from r²SCAN's structures and spins, or from each other's, and try no other charge, and r²SCAN takes HSE06's band edges.", "formation_energy_from_the_elements_in_mid_gap": {"about": "The guest comes from its element at 0 K, and any atom that it replaces returns to its own, so no compound limits their chemical potentials. The Fermi level is in the middle of HSE06's gap, and each method has its own lowest charge there. The elements have r²SCAN's structures and magnetic orders in each method, but for weak moments and moves worth under 0.05 eV, and any change that r²SCAN found in a larger supercell is added in each. Unless it's noted otherwise, the r²SCAN and rev-vdW-DF2 values are VASP's, shifted by our DFT code's difference from it on single points in r²SCAN. The HSE06 value comes from the same code and supercells as its levels, with no dispersion forces. The rev-vdW-DF2 value comes from single points in VASP on r²SCAN's structures and spins, at each charge within 0.5 eV of the lowest in r²SCAN. HSE06's and rev-vdW-DF2's formation energies haven't been checked against measurements. HSE06's value rests on elemental W, and a hybrid is poorly suited to a metal with partly filled d bands.", "r²SCAN": {"program": "VASP, shifted towards our DFT code", "charge": 2, "energy_eV": 5.28}, "HSE06": {"program": "our DFT code", "charge": 2, "energy_eV": 5.19, "by_charge_with_fermi_level_at_valence_band_top_eV": {"+3": 1.96, "+2": 2.77, "+1": 4.32, "0": 6.6}}, "rev-vdW-DF2": {"program": "VASP, shifted towards our DFT code", "charge": 2, "energy_eV": 5.32}, "agreement": {"on_the_sign": "they agree", "spread_eV": 0.13, "spread_as_percent_of_the_mean_size": 2}}, "explaining_quantities": {"about": "These are for the first supercell, and the charges that came out stable, except those whose energy is only an estimate. Each functional relaxes from the last one's structure, and stops once it's predicted to gain under 8 meV more (16 in r²SCAN, after its first step), so distances may be a few hundredths of an Å off its own minimum, or still the last one's. One k-point can split bonds that should be equal, by as much as 6% for a soft centre in a narrow gap, and so a splitting of that size doesn't show a real distortion. A guest's move off its site may be false too. Orbitals are Kohn–Sham ones at the supercell's one k-point, which misses the band edges, and count from that functional's own valence-band top with no correction for the cell's charge, so they aren't transition levels. The nearest atoms needn't all be bonded.", "host_band_edges_on_r²SCAN's_structure_with_the_mean_potentials_aligned": {"r²SCAN": {"valence_band_top_eV": 0.0, "conduction_band_bottom_eV": 1.86}, "HSE06": {"valence_band_top_eV": -0.34, "conduction_band_bottom_eV": 2.08}}, "host_static_permittivity_in_r²SCAN_principal_values": [9.5, 9.5, 9.5], "r²SCAN": {"moments_and_shares": "within VASP's atomic spheres", "by_charge": {"+3": {"nearest_atoms_Å": {"Zn": [2.74, 2.74, 2.74, 2.74], "Se": [2.75, 2.75, 2.75, 2.75, 2.76, 2.76]}, "largest_move_of_a_host_atom_Å": 0.29, "the_cell's_moment_μB": 3, "moment_on_the_guest_μB": 2.32, "highest_filled_orbital": {"eV": -0.2, "percent_on_the_guest": 30}, "lowest_empty_orbital": {"eV": 1.39, "percent_on_the_guest": 71}}, "+2": {"nearest_atoms_Å": {"Zn": [2.59, 2.71, 2.75, 2.76], "Se": [2.76, 2.76, 2.77, 2.79, 2.8, 2.86]}, "largest_move_of_a_host_atom_Å": 0.3, "the_cell's_moment_μB": 2, "moment_on_the_guest_μB": 1.56, "highest_filled_orbital": {"eV": 1.02, "percent_on_the_guest": 67}, "lowest_empty_orbital": {"eV": 1.73, "percent_on_the_guest": 70}}, "+1": {"nearest_atoms_Å": {"Zn": [2.56, 2.57, 2.77, 2.77], "Se": [2.76, 2.83, 2.83, 2.83, 2.83, 2.86]}, "largest_move_of_a_host_atom_Å": 0.29, "the_cell's_moment_μB": 1, "moment_on_the_guest_μB": 0.81, "highest_filled_orbital": {"eV": 1.43, "percent_on_the_guest": 67}, "lowest_empty_orbital": {"eV": 2.22, "percent_on_the_guest": 71}}, "0": {"nearest_atoms_Å": {"Zn": [2.56, 2.58, 2.62, 2.63], "Se": [2.85, 2.85, 2.85, 2.85, 2.86, 2.87]}, "largest_move_of_a_host_atom_Å": 0.16, "the_cell's_moment_μB": 0, "highest_filled_orbital": {"eV": 1.8, "percent_on_the_guest": 68}, "lowest_empty_orbital": {"eV": 2.87, "percent_on_the_guest": 6}}}}, "HSE06": {"moments_and_shares": "Hirshfeld's and Voronoi's, in our DFT code", "by_charge": {"+3": {"nearest_atoms_Å": {"Se": [2.73, 2.73, 2.73, 2.73, 2.73, 2.74], "Zn": [2.76, 2.76, 2.76, 2.76]}, "largest_move_of_a_host_atom_Å": 0.31, "the_cell's_moment_μB": 3, "moment_on_the_guest_μB": 2.22, "highest_filled_orbital": {"eV": -0.26, "percent_on_the_guest": 9}, "lowest_empty_orbital": {"eV": 2.11, "percent_on_the_guest": 53}}, "+2": {"nearest_atoms_Å": {"Zn": [2.6, 2.74, 2.77, 2.78], "Se": [2.74, 2.74, 2.74, 2.77, 2.78, 2.81]}, "largest_move_of_a_host_atom_Å": 0.31, "the_cell's_moment_μB": 2, "moment_on_the_guest_μB": 1.5, "highest_filled_orbital": {"eV": 1.05, "percent_on_the_guest": 53}, "lowest_empty_orbital": {"eV": 2.53, "percent_on_the_guest": 51}}, "+1": {"nearest_atoms_Å": {"Zn": [2.58, 2.58, 2.78, 2.78], "Se": [2.74, 2.8, 2.8, 2.8, 2.8, 2.82]}, "largest_move_of_a_host_atom_Å": 0.3, "the_cell's_moment_μB": 1, "moment_on_the_guest_μB": 0.77, "highest_filled_orbital": {"eV": 1.51, "percent_on_the_guest": 52}, "lowest_empty_orbital": {"eV": 2.99, "percent_on_the_guest": 51}}, "0": {"nearest_atoms_Å": {"Zn": [2.58, 2.59, 2.64, 2.64], "Se": [2.82, 2.82, 2.83, 2.83, 2.83, 2.84]}, "largest_move_of_a_host_atom_Å": 0.18, "the_cell's_moment_μB": 0, "highest_filled_orbital": {"eV": 1.92, "percent_on_the_guest": 53}, "lowest_empty_orbital": {"eV": 3.49, "percent_on_the_guest": 3}}}}, "DD-RSH-CAM": {"moments_and_shares": "Hirshfeld's and Voronoi's, in our DFT code", "by_charge": {"+3": {"nearest_atoms_Å": {"Se": [2.72, 2.72, 2.72, 2.72, 2.72, 2.72], "Zn": [2.78, 2.78, 2.78, 2.78]}, "largest_move_of_a_host_atom_Å": 0.33, "the_cell's_moment_μB": 3, "moment_on_the_guest_μB": 2.29, "highest_filled_orbital": {"eV": -0.27, "percent_on_the_guest": 0}, "lowest_empty_orbital": {"eV": 2.68, "percent_on_the_guest": 52}}, "+2": {"nearest_atoms_Å": {"Zn": [2.62, 2.76, 2.78, 2.79], "Se": [2.73, 2.73, 2.73, 2.75, 2.76, 2.79]}, "largest_move_of_a_host_atom_Å": 0.32, "the_cell's_moment_μB": 2, "moment_on_the_guest_μB": 1.54, "highest_filled_orbital": {"eV": 1.14, "percent_on_the_guest": 54}, "lowest_empty_orbital": {"eV": 3.12, "percent_on_the_guest": 50}}, "+1": {"nearest_atoms_Å": {"Zn": [2.6, 2.6, 2.78, 2.78], "Se": [2.72, 2.78, 2.78, 2.79, 2.79, 2.81]}, "largest_move_of_a_host_atom_Å": 0.31, "the_cell's_moment_μB": 1, "moment_on_the_guest_μB": 0.79, "highest_filled_orbital": {"eV": 1.63, "percent_on_the_guest": 54}, "lowest_empty_orbital": {"eV": 3.59, "percent_on_the_guest": 49}}, "0": {"nearest_atoms_Å": {"Zn": [2.59, 2.6, 2.65, 2.65], "Se": [2.8, 2.81, 2.81, 2.81, 2.81, 2.82]}, "largest_move_of_a_host_atom_Å": 0.19, "the_cell's_moment_μB": 0, "highest_filled_orbital": {"eV": 2.04, "percent_on_the_guest": 55}, "lowest_empty_orbital": {"eV": 4.15, "percent_on_the_guest": 2}}}}}, "structure": {"host": {"relaxed_in": "r²SCAN", "relaxed_by": "our DFT code", "cell": {"a": 5.667}, "sites": [["Zn", "4a", 0, 0, 0], ["Se", "4c", 0.25, 0.25, 0.25]], "starting_structure": "a measured one from the Crystallography Open Database"}, "defect_in_r²SCAN": {"supercell_vectors_Å": [[-8.5, 0.0, 8.5], [0.0, 8.5, 8.5], [-8.5, 8.5, 0.0]], "the_16_nearest_atoms_from_the_guest_by_charge_Å": {"+3": [["Zn", -1.58, -1.58, 1.59], ["Zn", 1.58, 1.59, 1.58], ["Zn", 1.58, -1.58, -1.59], ["Zn", -1.59, 1.59, -1.58], ["Se", 0.0, 2.75, 0.0], ["Se", 0.01, -0.01, -2.75], ["Se", -2.75, -0.01, 0.01], ["Se", 2.75, 0.0, -0.01], ["Se", -0.01, 0.0, 2.76], ["Se", 0.0, -2.76, 0.0], ["Zn", 4.27, -1.46, 1.46], ["Zn", 1.46, -4.27, 1.46], ["Zn", 1.46, -1.46, 4.27], ["Zn", -4.27, -1.46, -1.46], ["Zn", -1.46, -1.46, -4.27], ["Zn", -1.47, -4.27, -1.47]], "+2": [["Zn", -1.48, 1.55, -1.46], ["Zn", 1.55, 1.6, 1.54], ["Zn", -1.59, -1.58, 1.59], ["Zn", 1.6, -1.59, -1.59], ["Se", 0.02, -2.76, 0.01], ["Se", 0.0, -0.03, 2.76], ["Se", 2.77, -0.03, 0.0], ["Se", 0.07, -0.06, -2.79], ["Se", -2.8, -0.06, 0.07], ["Se", 0.05, 2.86, 0.05], ["Zn", -1.43, -4.25, -1.42], ["Zn", -1.43, -1.46, -4.24], ["Zn", -4.25, -1.47, -1.43], ["Zn", 1.46, -4.25, 1.45], ["Zn", 1.48, 1.44, -4.25], ["Zn", 4.27, 1.44, -1.43]], "+1": [["Zn", -1.49, 1.47, -1.48], ["Zn", 1.49, 1.47, 1.48], ["Se", 0.0, -2.76, 0.0], ["Zn", -1.61, -1.58, 1.61], ["Zn", 1.61, -1.58, -1.6], ["Se", 0.08, -0.09, -2.82], ["Se", -0.08, -0.09, 2.82], ["Se", -2.83, -0.09, 0.08], ["Se", 2.83, -0.09, -0.08], ["Se", 0.0, 2.86, 0.0], ["Zn", 1.43, -4.25, 1.42], ["Zn", -1.43, -4.25, -1.43], ["Zn", 1.47, 1.39, -4.25], ["Zn", 1.42, -1.46, 4.25], ["Zn", -1.47, 1.39, 4.25], ["Zn", -4.26, 1.39, 1.47]], "0": [["Zn", -1.48, 1.48, -1.48], ["Zn", 1.49, 1.47, 1.49], ["Zn", -1.5, -1.53, 1.51], ["Zn", 1.51, -1.53, -1.51], ["Se", 0.01, 2.85, 0.01], ["Se", -2.85, -0.03, 0.04], ["Se", 0.04, -0.03, -2.85], ["Se", 2.85, -0.02, -0.04], ["Se", -0.03, -0.02, 2.86], ["Se", 0.0, -2.87, 0.0], ["Zn", 1.43, 4.23, -1.42], ["Zn", -1.42, 4.23, 1.43], ["Zn", -4.23, -1.45, -1.4], ["Zn", -1.4, -1.45, -4.24], ["Zn", 4.24, -1.44, 1.4], ["Zn", 1.41, -1.44, 4.24]]}}}, "notes": {"on all the methods": ["Charges from +4 to 0 were calculated, in a supercell of 54 atoms whose images lie 12.0 Å apart. There, at one mean-value k-point, away from Γ, VASP relaxed 72 defect structures with PBEsol, and then, with r²SCAN, the best at each charge that the defect held. A relaxation stops, often at its first step in the second functional, once it is predicted to gain under 4 meV more in the first or 8 meV in the second (16 after its first step), and that gain is counted. One that runs out of steps may have up to 50 meV left. The size correction (after Kumagai and Oba) uses a static permittivity of 9.5. Of the structures in PBEsol, 48 began from random places, at charges of +3, +2, +1 and 0. Where PBEsol left other forms near the best there, the lowest few were relaxed in r²SCAN too. That stage found no clearly lower state that is counted. After all that, one more structure was supplied, since other runs of ours suggested a lower state or a further stable charge. At +4 there was one that we had reached by relaxations, at this charge or others, from a starting structure with the guest in a host atom's place and that atom beside it. That one was relaxed in r²SCAN in the first supercell and, if it was sound there, in the larger one, which decides. That lowered r²SCAN's own state by 0.78 eV at +4. Each form that we had reached so was also tried in PBEsol at any nearby charge where it seemed promising, and only the best were supplied.", "But for what was supplied, only its likeliest places and some random ones were calculated, so a lower one may have been missed.", "A guest that takes a host atom's site, and leaves that atom between the others, can count as this defect too, but the search often misses such forms. The values aren't compared with those of the two as separate defects, which may cost less.", "Only the nearest neighbours are listed, so longer bonds may be left out.", "Every value leaves out spin–orbit coupling, which in r²SCAN narrows the host's gap by 0.12 eV (7%). It is strong in the 5d shell of W, so any level or spin that involves that shell is less sure.", "The host was relaxed with its symmetry kept. On a coarser k-mesh that both codes took, VASP's gap with the supercell's PAW files differs from our DFT code's in HSE06 by −0.020 eV (−0.8%), and in DD-RSH-CAM by −0.033 eV (−1.1%).", "DD-RSH-CAM's share of exact exchange comes from the electronic permittivity in r²SCAN, and wasn't made self-consistent. Fitted to the screening in the random-phase approximation on r²SCAN's bands, its inverse range is 1.23 Å⁻¹.", "The search can still miss a lower structure. In 91 settled defects of a random sample, twelve further random starting structures at each charge that they held lowered the least energy at some Fermi level by over 0.1 eV in 11, in r²SCAN's first supercell. The median of those falls was 0.4 eV (17% of the gap), and the largest 1.9 eV. Counting unstable charges too, 27 of 424 states fell by over 0.1 eV. This record's values include no such further random structures.", "To scale any error here, 0.1 eV is 4.1% of this crystal's gap in HSE06. The tests and other runs of ours that the methods' notes cite mostly used earlier builds of the programs."], "on r²SCAN": ["Aligned by the mean electrostatic potential, HSE06's valence-band top lies 0.34 eV below r²SCAN's, and its conduction-band bottom 0.22 eV above r²SCAN's, whose gap is 1.86 eV with the supercell's settings. Unless it is said below, a deep level stays put while those edges move, so its depth changes by that edge's shift.", "With r²SCAN, VASP also relaxed the states that are stable or nearly so in a larger supercell, of 128 atoms whose images lie 16.0 Å apart, and corrected them likewise. That changed their energies by +0.01 eV at +4, −0.09 eV at +3, −0.03 eV at +2, +0.02 eV at +1 and +0.02 eV at 0. The results include those changes, while the structures and the relaxation that follows a capture are the first cell's. Any other charge takes the change of the nearest one that was repeated. Counting from the valence-band top, the first cell alone gave (+3/+2) at 0.69 eV; (+2/+1) at 1.40 eV; (+1/0) at 2.17 eV.", "At a charge of +3, with three unpaired electrons and 87% of the atoms' spin on one W, it has 4 Zn at 2.74 Å and 6 Se at 2.76 Å. At a charge of +2, with two unpaired electrons and 87% of the atoms' spin on one W, it has 4 Zn at 2.59 to 2.76 Å and 6 Se at 2.76 to 2.86 Å. At a charge of +1, with one unpaired electron and 85% of the atoms' spin on one W, it has 4 Zn at 2.56 to 2.77 Å and 6 Se at 2.76 to 2.86 Å. At a charge of 0, it has 4 Zn at 2.56 to 2.63 Å and 6 Se at 2.86 Å.", "At a charge of +1 the defect can capture a hole from the valence-band top, which frees 1.44 eV. The atoms then move, by 2.6 amu^½ Å in mass-weighted distance, and give 0.30 eV to phonons, so the emission peaks at 1.14 eV. Of that relaxation, 0.12 eV is the correction for the cell's size, mostly for the ions' polarisation beyond it. The motion and its forces are only those within the cell. By the forces that set off that motion, the phonons' mean energy is 22 meV, and so the Huang–Rhys factor is 14. That makes the band 0.19 eV wide at half its height in the cold, and 0.30 eV at 300 K. The two states' parabolas cross 1.1 eV up, which is the classical barrier to capture without light. Any error in HSE06's gap passes into these energies. Stiff modes rule the phonons' mean energy, so the Huang–Rhys factor is a lower bound. This isn't the light of a transition within W's own d or f shells, which wasn't calculated. In our tests of an earlier version of this method in GaN, emission peaks were 0.15 to 0.9 eV too low, or 4 to 26% of its gap.", "Where W has a partly filled d or f shell, its levels are less sure, since r²SCAN misplaces such a shell. No run was made at a negative charge, since the search stops where PBEsol shows no level of the defect's own for more electrons, so such a state isn't ruled out.", "The size correction reaches 3.1 eV in the first supercell, so the energy at a charge of +4 and +3 is less sure. HSE06 often makes so wide a gap too narrow, by a few tenths of an eV or, in the widest, by over 2 eV, so levels may lie further from one edge or both than is given, and one just inside the true gap may be missed. The edges' error also passes into the formation energies of charged states, and of those with a shallow or localised carrier.", "The chemical potentials rest on energies at 0 K in r²SCAN, by our DFT code, of the elements, the host and any competing phases, each relaxed within its symmetry and searched for lower magnetic states in small cells. Those phases were picked from lists of known and predicted crystals by earlier calculations and learned potentials' estimates, so one may have been missed. Unmeasured cells that seem to be only the host with a little of the guest weren't counted."], "on HSE06": ["Our DFT code then relaxed the perfect cell and six of the defect's structures in HSE06, on the same lattice. The perfect cell's atoms hardly moved. The valence-band top is the perfect cell's highest level, moved by HSE06's step from its k-point to the true top, and the gap of 2.4 eV is HSE06's by our DFT code.", "At each structure's end our DFT code searched for a lower electronic state, with the net spin free. The atoms were held in that search, so it can miss a state that is lower only once they have moved. For the states that count it found none more than 0.03 eV lower.", "Last, this hybrid relaxed the defect straight from each supplied structure. At +4 that gave the state that counts, whose gain on relaxing is from there.", "With r²SCAN, VASP also relaxed the states that are stable or nearly so in a larger supercell, of 128 atoms whose images lie 16.0 Å apart, and corrected them likewise. That changed their energies by +0.01 eV at +4, −0.09 eV at +3, −0.03 eV at +2, +0.02 eV at +1 and +0.02 eV at 0. HSE06 wasn't run in that cell, and its energies at those charges are given the same changes. Any other charge takes the change of the nearest one that was repeated.", "As the Fermi level rises through the gap, the defect's charge goes from +3 to +2, then +1, then 0. (+3/+2) lies 0.81 eV above the valence-band top and 1.61 eV below the conduction-band bottom. (+2/+1) lies 1.55 eV above the valence-band top and 0.87 eV below the conduction-band bottom. (+1/0) lies 2.28 eV above the valence-band top and 0.14 eV below the conduction-band bottom. No negative state was found to be stable in the gap.", "Counting from the valence-band top, the study from r²SCAN's energies, in the same gap, has (+3/+2) at 0.76 eV; (+2/+1) at 1.44 eV; (+1/0) at 2.17 eV.", "At a charge of +3, with three unpaired electrons and 74% of the atoms' spin on one W, it has 6 Se at 2.73 Å and 4 Zn at 2.76 Å. At a charge of +2, with two unpaired electrons and 75% of the atoms' spin on one W, it has 4 Zn at 2.60 to 2.78 Å and 6 Se at 2.74 to 2.81 Å. At a charge of +1, with one unpaired electron and 77% of the atoms' spin on one W, it has 4 Zn at 2.58 to 2.78 Å and 6 Se at 2.74 to 2.82 Å. At a charge of 0, it has 4 Zn at 2.58 to 2.64 Å and 6 Se at 2.83 Å.", "The defect's own relaxation in HSE06 gained 0.00 eV at +4, 0.02 eV at +3, 0.03 eV at +2, 0.02 eV at +1 and 0.02 eV at 0.", "At a charge of +1 the defect can capture a hole from the valence-band top, which frees 1.55 eV. The atoms then move, by 2.6 amu^½ Å in mass-weighted distance, and give 0.30 eV to phonons, so the emission peaks at 1.25 eV. Of that relaxation, 0.12 eV is the correction for the cell's size, mostly for the ions' polarisation beyond it. The motion and its forces are only those within the cell. By the forces that set off that motion, the phonons' mean energy is 23 meV, and so the Huang–Rhys factor is 13. That makes the band 0.19 eV wide at half its height in the cold, and 0.30 eV at 300 K. The two states' parabolas cross 1.3 eV up, which is the classical barrier to capture without light. Any error in HSE06's gap passes into these energies. Stiff modes rule the phonons' mean energy, so the Huang–Rhys factor is a lower bound. This isn't the light of a transition within W's own d or f shells, which wasn't calculated. This hybrid's light, as it's calculated here, wasn't checked against measurement.", "Where W has a partly filled d or f shell, its levels are less sure, since its starting structures and spins come mostly from semilocal functionals, and a hybrid too can misplace such a shell. No run was made at a negative charge, since the search stops where PBEsol shows no level of the defect's own for more electrons, so such a state isn't ruled out.", "HSE06 often makes so wide a gap too narrow, by a few tenths of an eV or, in the widest, by over 2 eV, so levels may lie further from one edge or both than is given, and one just inside the true gap may be missed."], "on DD-RSH-CAM": ["Our DFT code then relaxed the perfect cell and six of the defect's structures in DD-RSH-CAM, on the same lattice. The perfect cell's atoms hardly moved. The valence-band top is the perfect cell's highest level, moved by DD-RSH-CAM's step from its k-point to the true top, and the gap of 3.1 eV is DD-RSH-CAM's by our DFT code. DD-RSH-CAM's share of exact exchange falls from 100% at short range to 16% at long range, which is the inverse of the crystal's electronic permittivity, and is half way between at 0.4 Å.", "At each structure's end our DFT code searched for a lower electronic state, with the net spin free. The atoms were held in that search, so it can miss a state that is lower only once they have moved. For the states that count it found none more than 0.03 eV lower.", "Last, this hybrid relaxed the defect straight from each supplied structure. At +4 that gave the state that counts, whose gain on relaxing is from there.", "With r²SCAN, VASP also relaxed the states that are stable or nearly so in a larger supercell, of 128 atoms whose images lie 16.0 Å apart, and corrected them likewise. That changed their energies by +0.01 eV at +4, −0.09 eV at +3, −0.03 eV at +2, +0.02 eV at +1 and +0.02 eV at 0. DD-RSH-CAM wasn't run in that cell, and its energies at those charges are given the same changes. Any other charge takes the change of the nearest one that was repeated.", "As the Fermi level rises through the gap, the defect's charge goes from +3 to +2, then +1, then 0. (+3/+2) lies 1.14 eV above the valence-band top and 1.94 eV below the conduction-band bottom. (+2/+1) lies 1.91 eV above the valence-band top and 1.17 eV below the conduction-band bottom. (+1/0) lies 2.66 eV above the valence-band top and 0.42 eV below the conduction-band bottom. No negative state was found to be stable in the gap.", "Counting from the valence-band top, the study from r²SCAN's energies, in HSE06's gap of 2.4 eV, has (+3/+2) at 0.76 eV; (+2/+1) at 1.44 eV; (+1/0) at 2.17 eV. That puts (+3/+2) 1.67 eV, (+2/+1) 0.98 eV and (+1/0) 0.26 eV below HSE06's conduction-band bottom.", "At a charge of +3, with three unpaired electrons and 76% of the atoms' spin on one W, it has 6 Se at 2.72 Å and 4 Zn at 2.78 Å. At a charge of +2, with two unpaired electrons and 77% of the atoms' spin on one W, it has 4 Zn at 2.62 to 2.79 Å and 6 Se at 2.73 to 2.79 Å. At a charge of +1, with one unpaired electron and 78% of the atoms' spin on one W, it has 4 Zn at 2.60 to 2.78 Å and 6 Se at 2.72 to 2.81 Å. At a charge of 0, it has 4 Zn at 2.59 to 2.65 Å and 6 Se at 2.81 Å.", "The defect's own relaxation in DD-RSH-CAM gained 0.01 eV at +4, 0.06 eV at +3, 0.06 eV at +2, 0.06 eV at +1 and 0.05 eV at 0.", "At a charge of +1 the defect can capture a hole from the valence-band top, which frees 1.91 eV. The atoms then move, by 2.6 amu^½ Å in mass-weighted distance, and give 0.30 eV to phonons, so the emission peaks at 1.61 eV. Of that relaxation, 0.12 eV is the correction for the cell's size, mostly for the ions' polarisation beyond it. The motion and its forces are only those within the cell. By the forces that set off that motion, the phonons' mean energy is 23 meV, and so the Huang–Rhys factor is 13. That makes the band 0.20 eV wide at half its height in the cold, and 0.30 eV at 300 K. The two states' parabolas cross 2.2 eV up, which is the classical barrier to capture without light. Any error in DD-RSH-CAM's gap passes into these energies. Stiff modes rule the phonons' mean energy, so the Huang–Rhys factor is a lower bound. This isn't the light of a transition within W's own d or f shells, which wasn't calculated. This hybrid's light, as it's calculated here, wasn't checked against measurement.", "Where W has a partly filled d or f shell, its levels are less sure, since its starting structures and spins come mostly from semilocal functionals, and a hybrid too can misplace such a shell. No run was made at a negative charge, since the search stops where PBEsol shows no level of the defect's own for more electrons, so such a state isn't ruled out."]}, "run_times": ["HSE06 single point, with a search for lower states, in our DFT code (54 atoms): 17 s on one H100.", "HSE06 relaxation, with a search for lower states, in our DFT code (54 atoms): 15 s on one H200.", "HSE06 band edges of the host in our DFT code (2 atoms): 7 s on 16 vCPUs (AMD EPYC).", "HSE06 relaxation, with a search for lower states, in our DFT code, 5 runs (55 atoms): 298 to 3,490 s each on 8 vCPUs (AMD EPYC, Intel Xeon).", "DD-RSH-CAM single point, with a search for lower states, in our DFT code (54 atoms): 27 s on one H200.", "DD-RSH-CAM relaxation, with a search for lower states, in our DFT code (54 atoms): 15 s on one H200.", "DD-RSH-CAM band edges of the host in our DFT code (2 atoms): 10 s on 16 vCPUs (AMD EPYC).", "DD-RSH-CAM relaxation, with a search for lower states, in our DFT code, 5 runs (55 atoms): 544 to 1,429 s each on 8 vCPUs (AMD EPYC, Intel Xeon).", "HSE06 relaxation, with a search for lower states, in our DFT code (55 atoms): 17 s on one H100.", "HSE06 single point, with a search for lower states, in our DFT code (55 atoms): 1,179 s on 8 vCPUs (Intel Xeon).", "DD-RSH-CAM relaxation, with a search for lower states, in our DFT code (55 atoms): 28 s on one H100.", "DD-RSH-CAM single point, with a search for lower states, in our DFT code (55 atoms): 1,358 s on 8 vCPUs (Intel Xeon).", "HSE06 single point of a reference in our DFT code (1 atoms): 14 s on 8 vCPUs (AMD EPYC).", "r²SCAN single point, with a search for lower states, in our DFT code, 5 runs (54 to 55 atoms): 35 to 358 s each on 8 vCPUs (AMD EPYC, Intel Xeon).", "r²SCAN single point of a reference in our DFT code (1 atoms): 8 s on 8 vCPUs (Intel Xeon).", "G₀W₀ of the host in our DFT code (2 atoms): 6 s on 16 vCPUs (AMD EPYC).", "G₀W₀ of a doped supercell in our DFT code (55 atoms): 114 s on 16 vCPUs (Intel Xeon)."]}